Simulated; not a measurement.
{"formula": "TlI2Br6", "space_group": "C2/c", "property": "electric field gradients and quadrupole couplings", "method": {"name": "r²SCAN+rVV10", "program": "dft", "known_error": "In our tests on 74 crystals, 83 quadrupole couplings of various elements lay typically 10% from the measured ones, and within 25% four times in five, though small ones can be far off."}, "notes": ["The gradients are for atoms at rest. Vzz is the tensor's principal value of largest size. A coupling is the size of eQVzz/h, for the isotope's tabulated quadrupole moment Q (Stone, IAEA, INDC(NDS)-0833, 2021). A site's number counts its element's sites in the structure's order.", "Spin–orbit coupling is left out, which can move the gradients at and beside Tl and I. In our tests it moved some heavy elements' by next to nothing, and Bi's in Bi₂Se₃ by over half.", "We haven't compared a gradient at Tl with measurement, so the known error doesn't cover it."], "caution": "Some of these results are doubtful; see the notes after them.", "structure": {"cell": {"a": 13.15, "b": 15.648, "c": 6.288, "beta": 97.57}, "sites": [["Tl", "4e", 0, 0.0796, 0.25], ["I", "8f", 0.1325, 0.3158, 0.4027], ["Br", "8f", 0.1356, 0.4286, 0.7006], ["Br", "8f", 0.1237, 0.0603, 0.615], ["Br", "8f", 0.1279, 0.1939, 0.0762]], "relaxed_in": "r²SCAN+rVV10", "starting_structure": "a calculated one from the Alexandria database"}, "values": {"sites": {"Tl": {"Vzz_1e21_V_per_m2": -19.5, "asymmetry": 0.22}, "I": {"Vzz_1e21_V_per_m2": 134, "asymmetry": 0.59, "isotope": "127I", "quadrupole_coupling_size_MHz": 2224, "highest_NQR_line_MHz": 630}, "Br1": {"Vzz_1e21_V_per_m2": 57.2, "asymmetry": 0.4, "Vzz_axis": "towards a neighbouring I", "isotope": "79Br", "quadrupole_coupling_size_MHz": 427, "highest_NQR_line_MHz": 219}, "Br2": {"Vzz_1e21_V_per_m2": 33.3, "asymmetry": 0.91, "Vzz_axis": "towards a neighbouring Tl", "isotope": "79Br", "quadrupole_coupling_size_MHz": 249, "highest_NQR_line_MHz": 140}, "Br3": {"Vzz_1e21_V_per_m2": -32.2, "asymmetry": 0.25, "Vzz_axis": "at 87° to its shortest bond (to Tl)", "isotope": "79Br", "quadrupole_coupling_size_MHz": 240, "highest_NQR_line_MHz": 121}}}, "ground_state": {"method": "r²SCAN+rVV10", "program": "dft", "energy_above_hull_meV_per_atom": 52, "magnetic_order": "none"}, "notes_on_the_results": {"notes": ["By Löwdin's projections, Br1's p orbital along the axis of Vzz holds 1.39 electrons, and the two across it 1.90 each on average; Br2's p orbital along the axis of Vzz holds 1.56 electrons, and the two across it 1.85 each on average; Br3's p orbital along the axis of Vzz holds 1.94 electrons, and the two across it 1.65 each on average. These counts move charge from anions to cations, so they compare only between sites with like neighbours, and to about 0.03 electron. In our tests such counts followed large changes of a gradient, but not always those of about 10%.", "At Tl and I, a coarser mesh of k-points may change the gradient by up to a quarter, or by 0.04 × 10²¹ V/m² where it is small.", "Where the asymmetry is near 1, Vzz's sign and axis say little.", "The remaining notes are on the crystal's structure and ground state.", "The crystal's relaxation moved far from the starting structure.", "In our runs, under 1% of the halogen-rich crystals that began from a measured structure were metals without moments. So the real crystal may distort, split its valences or take moments, and have a gap, though HSE06 seldom opened one in such a metal's own structure."]}, "run_times": {"this_property": ["r²SCAN+rVV10 single point with electric field gradients, 2 runs (18 atoms): 34 s (144 k-points) and 66 s (336 k-points) on 16 vCPUs (Intel Xeon).", "r²SCAN+rVV10 single point (18 atoms, 144 k-points): 61 s on 16 vCPUs (Intel Xeon).", "Together these used 43 vCPU-minutes."]}}